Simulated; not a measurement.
{"formula": "LaAlO3", "space_group": "P-1", "property": "effective masses", "method": {"name": "r²SCAN without spin–orbit coupling or phonons, as the bare bands' conductivity masses, averaged over each edge's carriers at 300 K", "program": "The DFT code and BoltzTraP2 26.3.1", "known_error": "We have no test on bands as narrow as its holes', whose masses depend strongly on the functional, and whose real carriers often hop as small polarons, while in our tests the electrons' masses of 12 semiconductors were 8% off HSE06's."}, "notes": ["A carrier's mass is the harmonic mean over directions.", "The distance to the next band is the least at one k-point, among the states within 0.1 eV of the edge.", "Coordinates of k are in the reciprocal axes of the conventional cell.", "The remaining notes are on the crystal's structure and ground state.", "The gap in r²SCAN is typically 20 to 30% too narrow, by our tests."], "structure": {"cell": {"a": 7.293, "b": 7.854, "c": 8.28, "alpha": 76.13, "beta": 82.82, "gamma": 88.98}, "sites": [["La", "2i", 0.0304, 0.2545, 0.4849], ["La", "2i", 0.2498, 0.4092, 0.824], ["La", "2i", 0.2846, 0.9169, 0.7942], ["Al", "2i", 0.2242, 0.0962, 0.1879], ["Al", "2i", 0.2415, 0.5438, 0.1844], ["Al", "2i", 0.4428, 0.758, 0.4053], ["O", "2i", 0.0098, 0.03, 0.3127], ["O", "2i", 0.031, 0.5684, 0.309], ["O", "2i", 0.2319, 0.1047, 0.9759], ["O", "2i", 0.2325, 0.6382, 0.9726], ["O", "2i", 0.2462, 0.3162, 0.2002], ["O", "2i", 0.2897, 0.7077, 0.5924], ["O", "2i", 0.314, 0.2312, 0.6043], ["O", "2i", 0.3967, 0.9736, 0.2913], ["O", "2i", 0.424, 0.6164, 0.2696]], "relaxed_in": "r²SCAN", "starting_structure": "a calculated one from the Materials Project"}, "values": {"electron_mass_mₑ": 0.6, "electron_masses_by_direction_mₑ": {"at 9° from a": 0.55, "at 4° from the normal to the ab plane": 0.6, "at 8° from b": 0.66}, "electron_density_of_states_mass_mₑ": 0.58, "effective_density_of_conduction_states_at_300_K_per_cm3": 1.1e+19, "conduction_bottom_at": "Γ", "distance_to_the_next_conduction_band_eV": 0.66, "hole_mass_mₑ": 7.9, "hole_masses_by_direction_mₑ": {"at 16° from b": 4.6, "at 19° from the normal to the ab plane": 8.1, "at 3° from the normal to the bc plane": 25}, "hole_density_of_states_mass_mₑ": 9.8, "effective_density_of_valence_states_at_300_K_per_cm3": 7.7e+20, "valence_top_at": "zone-boundary point k = (0, 0.5, 0)", "distance_to_the_next_valence_band_eV": 0.0}, "ground_state": {"method": "r²SCAN", "program": "dft", "energy_above_hull_meV_per_atom": 99, "magnetic_order": "none"}, "notes_on_the_results": {"notes": ["The remaining notes are on the crystal's structure and ground state.", "The crystal lies 99 meV per atom above another structure of this formula, a measured one (COD 1521190) in space group R-3c."]}, "run_times": {"this_property": ["r²SCAN single point with band energies, 5 runs (30 atoms, 24 k-points): from 18 s (bands at 71 k-points) to 49 s (bands at 320 k-points) on 16 vCPUs (AMD EPYC), summing to 2.9 min.", "BoltzTraP2, band interpolation and Boltzmann transport (30 atoms, 12 bands, 520 irreducible k-points): 12 s on 4 vCPUs (AMD EPYC).", "Together these used 48 vCPU-minutes."]}}